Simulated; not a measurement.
{"formula": "CoSn2", "space_group": "I4/mcm", "property": "dilute substitutional solute", "of": {"solute": "Cu"}, "method": {"name": "r²SCAN supercell, relaxed in a fixed cell and corrected for its strain", "program": "dft", "known_error": "In pure non-magnetic metals, plain r²SCAN missed 22 measured heats of solution by 0.13 eV on average and up to 0.5, 32 changes of volume by 0.6 Å³ and up to 3.8, with transition metals' the worst, and 18 bindings with a vacancy by 0.07 eV and up to 0.2, and all three heats at saturation were 0.3 to 0.7 eV too high; no compound was checked; no magnet was checked in this functional."}, "notes": ["One atom of Cu took the place of one of Co or Sn in an antiferromagnetic supercell of 48 atoms that repeats every 10.5 Å, and the atoms were relaxed in the fixed cell. Each of two unlike sites was calculated.", "The values leave out spin–orbit coupling.", "The remaining notes are on the crystal's structure and ground state.", "A real form can lie above another if it is made at high pressure or temperature. DFT can also misrank two forms, as r²SCAN puts rutile above anatase, and hcp Co above bcc.", "r²SCAN puts the magnetic metals Cr, Fe and Co too low in energy beside many of their compounds, so one that has been made can seem unstable, most of all where that element is among its competing phases. r²SCAN puts grey tin, the reference for Sn, about 0.1 eV per atom too far below white tin, the metal (against the real difference in Mehl et al., arXiv:2010.07168). So a metal's formation energy can be about 0.1 eV too high for each Sn atom, as our fit to measured intermetallics also finds, with a wide scatter. That changes its energy above the hull only where elemental Sn is a competing phase.", "r²SCAN can give a metal moments that are too large, or that the real one lacks, and can choose the wrong order."], "caution": "Some of these results are doubtful; see the notes after them.", "values": {"heat_of_solution_from_its_element_eV": null, "heat_of_solution_at_saturation_eV": null, "change_of_volume_Å3_per_solute_atom": null}, "structure": {"cell": {"a": 6.32, "c": 5.452}, "sites": [["Co", "4a", 0, 0, 0.25], ["Sn", "8h", 0.1671, 0.6671, 0]], "relaxed_in": "r²SCAN", "starting_structure": "a measured one from the Crystallography Open Database"}, "ground_state": {"method": "r²SCAN", "program": "dft", "energy_above_hull_meV_per_atom": 112, "magnetic_order": "antiferromagnetic"}, "notes_on_the_results": {"notes": ["With the Cu on Co, a check fails. It changes the moments of atoms over 5.2 Å away by up to 0.4 μB, so the supercell has left the crystal's magnetic state. So the numbers below are only as calculated, and none counts as a value.", "Its heat of solution on Co is 0.18 eV, counted from fcc Cu (space group Fm-3m). By these energies the host lies above a mixture of other phases, and so can't grow in equilibrium. The conditions that those would set stand in for its growth, with a chemical potential, counted from the element at 0 K, of 0.00 eV for Co. The heat would be 0.61 eV on Sn. None of the compounds of Cu that were calculated would form first in that growth, so the heat at saturation is the same. The higher the heat at saturation, the less dissolves. The host lies 112 meV per atom above its competing phases of other formulas, and is taken as level with them for the chemical potentials, which is a convention: setting them by the host and some of those phases could move a heat by many times that much.", "With the Cu on Co, relaxing moves the nearest atoms: 8 Sn by 0.07 Å outwards; 2 Co by 0.11 Å inwards. The Cu stays on the site, and as nearest neighbours has 2 Co at 2.62 Å and 8 Sn at 2.79 Å. By the cell's stress and the host's bulk modulus, each atom of Cu would swell the crystal by 5.8 Å³, or 32% of a mean atom's volume. The Cu itself has next to no moment. The cell has a net moment of 1.74 μB.", "On Sn the Cu would change the volume by −5.7 Å³, and has 4 Co at 2.70 Å and 7 Sn at 2.77 to 3.43 Å.", "No site between the atoms was calculated. Each cell was relaxed again after the Cu had been pushed 0.3 Å off its place, so that no symmetry could hold it. That gained no more than 0.02 eV. A lower form may still have been missed. Zero-point motion and the entropy of vibrations are left out.", "The remaining notes are on the crystal's structure and ground state.", "Another structure of this formula, one built by analogy with a form of IrSn₂, in space group Fm-3m, lies 55 meV per atom below the crystal."]}, "run_times": {"this_property": ["Choice of a supercell: 3 s on 16 vCPUs (AMD EPYC).", "r²SCAN single point (12 atoms, 768 k-points, spin-polarised): 14 s on 16 vCPUs (AMD EPYC).", "r²SCAN single point, 8 runs (spin-polarised): from 18 s (12 atoms, 768 k-points) to 6.9 min (48 atoms, 192 k-points) on 16 vCPUs (AMD EPYC), summing to 19 min.", "r²SCAN relaxation in a fixed cell, 6 runs (48 atoms, 3×3×3 k-mesh, spin-polarised): from 74 s (3 steps) to 5.2 min (5 steps) on 16 vCPUs (AMD EPYC), summing to 19 min.", "Together these used 10 vCPU-hours.", "Its runs, timed or not, include those on the perfect crystal, but not any shared ones behind its elements' energies and its competing phases."]}}